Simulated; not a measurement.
{"formula": "Pd3BBi", "space_group": "Pm-3m", "property": "optical response and colour of a metal", "method": {"name": "r²SCAN", "program": "dft", "known_error": "In our tests on 21 metals, its reflectance near 633 nm missed the measured one by 4 percentage points in the median, but by 19 to 28 in copper, TiN and AuAl₂, and in an earlier test by 38 in VN."}, "notes": ["The spectrum is that of independent particles, without local fields or spin–orbit coupling. The free electrons' damping isn't calculated, but taken as 0.1 eV. The transitions between bands are smeared by 0.1 eV, and their lifetimes, which would smooth peaks and dips, are left out.", "A reflectance is a flat surface's at normal incidence, and the colour is that of its mirror reflection in daylight. They and ε are means over polarisations. The film is free-standing and has that mean ε, and the sunlight is AM1.5G. The sphere is far smaller than the wavelength, and a value for a range is a mean over photon energy. The dip is the lowest clear local minimum from 390 to 750 nm, and its place is only rough.", "The lowest plasmon is taken as the first energy at which ε₁ rises through zero with an ε₂ under 2, or under 5 if that zero is sharp. The strongest peak of energy loss can lie far higher. Over 8 eV ε₁ often grazes zero, so the plasmon can be many eV wide, and another zero could have counted. Its energy hasn't been tested against measurement."], "values": {"unscreened_plasma_energy_of_free_electrons_eV": 5.04, "lowest_plasmon_eV": 13.8, "interband_onset_eV": null, "reflectance_percent": {"450 nm": 61, "550 nm": 55, "633 nm": 41, "650 nm": 39}, "permittivity_at_633_nm": {"ε1": 14, "ε2": 11}, "dip_in_reflectance": {"wavelength_nm": 670, "reflectance_percent": 38}, "interband_ε2": {"0.5 eV": 19, "0.75 eV": 37, "1 eV": 22, "1.25 eV": 14, "1.5 eV": 13, "2 eV": 12, "3 eV": 19, "5 eV": 8.6}, "colour_CIELAB": {"L*": 78, "a*": -5, "b*": -7, "C*": 9}, "sunlight_absorbed_by_an_opaque_piece_percent": 45, "daylight_through_a_10_nm_film_percent": 18, "absorption_of_a_small_sphere_in_water_um2_per_um3": {"400 to 700 nm": 9.3, "700 to 1350 nm": 8.0}, "mean_interband_ε2_from_800_to_2500_nm": 22}, "structure": {"cell": {"a": 4.306}, "sites": [["Pd", "3c", 0, 0.5, 0.5], ["B", "1b", 0.5, 0.5, 0.5], ["Bi", "1a", 0, 0, 0]], "relaxed_in": "r²SCAN", "starting_structure": "a calculated one from the Alexandria database"}, "ground_state": {"method": "r²SCAN", "program": "dft", "energy_above_hull_meV_per_atom": 128, "magnetic_order": "none"}, "notes_on_the_results": {"notes": ["The mean ε₁ first rises through zero at 1.43 eV, but with an ε₂ of 14 that is too damped to count as a plasmon. The lowest zero that is sharp, or has little loss, is the plasmon at 13.80 eV.", "Up to 8 eV, the mean ε₂ of the transitions between bands has local peaks of 38 at 0.7 eV, 27 at 2.6 eV, 11 at 4.7 eV and 6.5 at 5.9 eV. It is already over 1 at 0.3 eV, the lowest energy that is looked at, so no onset is given. A clear window, in which it stays under 1 just above the plasmon, is looked for only where the plasmon lies under 5 eV.", "Between 0.5 and 5 eV, a small sphere of it in water absorbs with its most prominent peak at 4.01 eV, where its cross-section for each volume is 51 μm² per μm³ and ε is −1.4 + 7.8i. The sphere's plasmon needs ε₁ near −3.5 and a small ε₂."]}, "run_times": {"this_property": ["r²SCAN single point with independent-particle optics (5 atoms, 686 k-points, 77 bands, k·p interpolation between the k-points): 36 s on 4 vCPUs (Intel Xeon)."]}}